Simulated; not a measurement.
{"formula": "CaLaAu10", "space_group": "Pmmm", "property": "Mössbauer parameters", "of": {"nucleus": "197Au"}, "method": {"name": "r²SCAN", "program": "dft", "known_error": "Those of linear gold(I) were 11 to 38% too small, and those of square-planar gold(III) up to 1.9 mm/s off, most of all where the measured one is near zero."}, "notes": ["Spin–orbit coupling is left out, which can move the gradients at and beside Au. In our tests it moved some heavy elements' by next to nothing, and Bi's in Bi₂Se₃ by over half.", "Where the asymmetry is near 1, the signs and Vzz's axis say little."], "values": {"sites": {"Au1": {"isomer_shift_mm_per_s": null, "quadrupole_splitting_mm_per_s": 2.57, "Vzz_1e21_V_per_m2": 21.5, "asymmetry": 0.9, "Vzz_axis": "along b"}, "Au2": {"isomer_shift_mm_per_s": null, "quadrupole_splitting_mm_per_s": 2.45, "Vzz_1e21_V_per_m2": 22.0, "asymmetry": 0.56, "Vzz_axis": "along b"}, "Au3": {"isomer_shift_mm_per_s": null, "quadrupole_splitting_mm_per_s": -2.4, "Vzz_1e21_V_per_m2": -22.6, "asymmetry": 0.04, "Vzz_axis": "along a"}, "Au4": {"isomer_shift_mm_per_s": null, "quadrupole_splitting_mm_per_s": -2.27, "Vzz_1e21_V_per_m2": -21.3, "asymmetry": 0.13, "Vzz_axis": "along a"}, "Au5": {"isomer_shift_mm_per_s": null, "quadrupole_splitting_mm_per_s": 2.58, "Vzz_1e21_V_per_m2": 22.6, "asymmetry": 0.69, "Vzz_axis": "at 60° to its shortest bond (to Au)"}}}, "structure": {"cell": {"a": 4.673, "b": 5.572, "c": 9.606}, "sites": [["Ca", "1a", 0, 0, 0], ["La", "1g", 0, 0.5, 0.5], ["Au", "1d", 0.5, 0, 0.5], ["Au", "1f", 0.5, 0.5, 0], ["Au", "2q", 0, 0, 0.3285], ["Au", "2r", 0, 0.5, 0.1623], ["Au", "4v", 0.5, 0.2522, 0.2522]], "relaxed_in": "r²SCAN", "starting_structure": "a calculated one from the Alexandria database"}, "ground_state": {"method": "r²SCAN", "program": "dft", "energy_above_hull_meV_per_atom": 39, "magnetic_order": "none"}, "notes_on_the_results": {"notes": ["The parameters are for atoms at rest. Velocities are for the γ ray of 77.3 keV. The splitting has the sign of eQVzz, for the ground level's tabulated quadrupole moment Q of +547 mb (Stone, IAEA, INDC(NDS)-0833, 2021). A site's number counts its element's sites in the structure's order.", "At Au1 the isomer shift comes out as +1.01 mm/s.", "At Au2 the isomer shift comes out as +0.93 mm/s.", "At Au3 the isomer shift comes out as +2.34 mm/s.", "At Au4 the isomer shift comes out as +1.89 mm/s.", "At Au5 the isomer shift comes out as +1.00 mm/s.", "By Löwdin's projections in the DFT code, Au2's d orbitals hold 9.73 electrons, and dxy + dx²−y² − (dxz + dyz)/2 − dz² is −0.04, with z along the axis of Vzz; Au3's d orbitals hold 9.70 electrons, and dxy + dx²−y² − (dxz + dyz)/2 − dz² is +0.01, with z along the axis of Vzz; Au5's d orbitals hold 9.72 electrons, and dxy + dx²−y² − (dxz + dyz)/2 − dz² is −0.02, with z along the axis of Vzz. These counts move charge from anions to cations, so they compare only between sites with like neighbours, and to about 0.03 electron. A positive imbalance makes Vzz more positive, but uneven p orbitals, which aren't counted, often outweigh it.", "The isomer shift is against a source in Pt, from the density at the nucleus by a straight line that is fitted to the measured shifts of 12 sites. It misses those by nearly a fifth of their range, so the shift isn't given as a value."]}, "run_times": {"this_property": ["r²SCAN single point with electric field gradients (12 atoms, 792 k-points): 3.4 min on 4 vCPUs (Intel Xeon).", "r²SCAN single point with electric field gradients on a coarser k-mesh as a check (12 atoms, 378 k-points): 36 s on 4 vCPUs (Intel Xeon).", "r²SCAN single point (12 atoms, 378 k-points): 15 s on 16 vCPUs (AMD EPYC).", "Together these used 20 vCPU-minutes."]}}